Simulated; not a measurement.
{"formula": "Tl2PuSbTe4", "space_group": "P2/m", "property": "band gap", "method": {"name": "HSE06, without phonons or spin–orbit coupling", "program": "dft", "known_error": "We have no test on such magnets, and in our tests on four magnetic dioxides of actinides HSE06 missed the measured gap by 0.3 eV on average."}, "notes": ["The least direct gap is taken within one spin.", "Spin–orbit coupling, which is left out, may narrow or close this gap.", "In our tests on 202 insulators with thallium, it took 0.15 eV off the gap in the median, and up to 1.0.", "HSE06 with spin–orbit coupling isn't set up here for magnets.", "Coordinates of k are in the reciprocal axes of the conventional cell.", "The remaining notes are on the crystal's structure and ground state.", "A partly filled 5f shell has several states in r²SCAN, and a calculation can end in one that is up to 0.1 eV per atom above the lowest, with another gap and another ranking of the magnetic orders.", "r²SCAN+rVV10 can choose the wrong magnetic order, or give one to a crystal that really has none."], "caution": "The crystal's structure or ground state is in some doubt; see the notes after the results.", "structure": {"cell": {"a": 7.806, "b": 4.498, "c": 8.301, "beta": 108.16}, "sites": [["Tl", "1a", 0, 0, 0], ["Tl", "1e", 0.5, 0.5, 0], ["Pu", "1f", 0, 0.5, 0.5], ["Sb", "1g", 0.5, 0, 0.5], ["Te", "2m", 0.243, 0, 0.7189], ["Te", "2n", 0.265, 0.5, 0.2831]], "relaxed_in": "r²SCAN+rVV10", "starting_structure": "a calculated one from the Alexandria database"}, "values": {"band_gap_eV": 0.52, "gap_type": "indirect", "valence_top_at": "zone-boundary point k = (0, 0, 0.5)", "conduction_bottom_at": "Γ", "least_direct_gap_eV": 1.09, "least_direct_gap_at": "Γ", "band_gap_with_spin_orbit_eV": null}, "ground_state": {"method": "r²SCAN+rVV10", "program": "dft", "energy_above_hull_meV_per_atom": 11, "band_gap_eV": 0.28, "magnetic_order": "ferromagnetic", "kind_of_order_is_decided_in_this_method": false}, "notes_on_the_results": {"notes": ["Both edges belong to the minority spin.", "The remaining notes are on the crystal's structure and ground state.", "The ground state's moments on plutonium are the spins alone, without the orbital moments that spin–orbit coupling brings. The real moments on plutonium, and their order, may be quite different, or they may vanish.", "The magnetic order is undecided, since the states that were compared may fill their orbitals differently."]}, "run_times": {"this_property": ["HSE06 single point with band energies, 2 runs (8 atoms, 45 k-points, bands at 7 k-points, spin-polarised): 6.0 to 7.8 min each on 16 vCPUs (Intel Xeon).", "PBEsol+U single point, 2 runs (8 atoms, 12 k-points, spin-polarised): 15 to 25 s each on 4 vCPUs (Intel Xeon).", "PBEsol+U search for the lowest filling of the orbitals (8 atoms, 12 k-points, spin-polarised, light settings): 79 s on 4 vCPUs (Intel Xeon).", "Together these used 3.8 vCPU-hours."]}}